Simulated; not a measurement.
{"formula": "Ba3P3O10Cl", "space_group": "Pca2_1", "property": "the gap and the moments in a hybrid functional", "method": {"name": "a hybrid functional, starting from the crystal as relaxed in r²SCAN", "program": "dft", "settings": {"hybrid": "B3LYP"}, "run_in": "B3LYP", "as_run": ["The DFT code calculated the crystal as relaxed in r²SCAN, with no atom moved, in B3LYP, which has 20% exact exchange at every range, with parameters fitted to molecules."], "in_general": "Bands and any moments are made self-consistent in the hybrid from the ground state's magnetic order, with atoms held and without spin–orbit coupling. The less a crystal screens, the more exact exchange it needs. In our tests against 125 nonmagnetic solids' measured gaps, HSE06 was mostly nearer where PBE0 gave under 5 eV, which averaged 0.5 too wide. PBE0 was nearer above. Beyond 6.5 eV both fell short. The DFT code gives the levels and the moments, and our own scripts find the band edges among them."}, "notes": ["The DFT code calculated the crystal as relaxed in r²SCAN, with no atom moved, in B3LYP, which has 20% exact exchange at every range, with parameters fitted to molecules."], "structure": {"cell": {"a": 14.265, "b": 5.607, "c": 14.203}, "sites": [["Ba", "4a", 0.0582, 0.0126, 0], ["Ba", "4a", 0.1838, 0.5013, 0.4265], ["Ba", "4a", 0.2027, 0.9981, 0.7127], ["P", "4a", 0.0327, 0.4997, 0.6537], ["P", "4a", 0.0833, 0.5132, 0.8605], ["P", "4a", 0.1789, 0.4904, 0.1306], ["O", "4a", 0.0085, 0.5159, 0.9361], ["O", "4a", 0.0243, 0.5377, 0.7637], ["O", "4a", 0.0484, 0.2415, 0.6315], ["O", "4a", 0.0686, 0.4099, 0.1247], ["O", "4a", 0.0988, 0.6769, 0.6103], ["O", "4a", 0.1381, 0.2809, 0.8577], ["O", "4a", 0.1469, 0.731, 0.8652], ["O", "4a", 0.1864, 0.7347, 0.0854], ["O", "4a", 0.2096, 0.4855, 0.2322], ["O", "4a", 0.2219, 0.2904, 0.072], ["Cl", "4a", 0.1204, 0.9979, 0.3605]], "relaxed_in": "r²SCAN", "starting_structure": "a measured one from the Crystallography Open Database"}, "values": {"band_gap_by_B3LYP_in_eV": 7.35}, "notes_on_the_results": {"notes": ["Band gap (B3LYP): 7.35 eV, direct, at Γ. r²SCAN's own gap is 6.02 eV, and direct."]}, "run_times": {"this_calculation": ["B3LYP single point with band energies (68 atoms, 4 k-points, bands at 6 k-points): 98 s on 32 vCPUs (AMD EPYC)."]}}